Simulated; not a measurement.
{"series": "Loss of Br from GeBrZ3 as a radical, in the gas", "what_changes": "the ligand Z, which stays", "about": "These values are gathered from the members' own records, and the series may have further members that aren't given here. A pair of members is compared in the methods that have both. The methods disagree on it if two put it in opposite orders, each by more than any stated margin, and it's otherwise too close to tell if one is within that margin. Signs are counted likewise. A percentage is null where the mean size is within the margin. Agreement between methods doesn't show that they're right.", "quantities": [{"quantity": "the reaction's enthalpy at 298 K, in kJ/mol", "methods_and_checks": ["Single points, in Gaussian bases, on PBE0-D3(BJ) structures, with shared vibrational and spin–orbit terms. CCSD(T) is in a triple-zeta basis, with MP2's correction to quadruple zeta. A member may never have been made. The check that follows covers only the members that are marked as within it. On 36 measured main-group bond enthalpies (nearly all to H, halogens or alkyls, and none of them to Ga or In), ωB97M-V is off by a mean of 10 kJ/mol (3.1%), and passes the marks that were set beforehand."], "members": [{"member": "GeH3Br (Z = H)", "note": "It's within the check.", "ωB97M-V": 331.9, "PBE0-D3(BJ)": 340.0, "r²SCAN-D4": 337.5, "ωB97M(2)": 344.1, "CCSD(T)": 340.5}, {"member": "GeMe3Br (Z = Me)", "note": "It's within the check.", "ωB97M-V": 367.9, "PBE0-D3(BJ)": 373.6, "r²SCAN-D4": 372.2, "ωB97M(2)": 380.4, "CCSD(T)": 378.1}, {"member": "GeCl3Br (Z = Cl)", "note": "It's within the check.", "ωB97M-V": 298.5, "PBE0-D3(BJ)": 304.3, "r²SCAN-D4": 300.9, "ωB97M(2)": 315.9, "CCSD(T)": 315.4}, {"member": "GeBr4 (Z = Br)", "note": "It's within the check.", "ωB97M-V": 285.8, "PBE0-D3(BJ)": 291.0, "r²SCAN-D4": 287.0, "ωB97M(2)": 303.5, "CCSD(T)": 302.7}], "agreement": {"margin": 4.0, "all methods": {"on_each_member's_sign": {"agree": 4, "disagree": 0}, "on_each_pair's_order": {"agree": 6, "disagree": 0}}, "PBE0-D3(BJ) against ωB97M-V": {"on_each_member's_sign": {"agree": 4, "disagree": 0}, "on_each_pair's_order": {"agree": 6, "disagree": 0}, "mean_difference": 6.2, "mean_absolute_difference_as_percent_of_the_mean_size": 1.9, "mean_absolute_difference_in_changes_between_members_as_percent_of_their_mean_size": 3.1}, "r²SCAN-D4 against ωB97M-V": {"on_each_member's_sign": {"agree": 4, "disagree": 0}, "on_each_pair's_order": {"agree": 6, "disagree": 0}, "mean_difference": 3.38, "mean_absolute_difference_as_percent_of_the_mean_size": 1.1, "mean_absolute_difference_in_changes_between_members_as_percent_of_their_mean_size": 5.4}, "ωB97M(2) against ωB97M-V": {"on_each_member's_sign": {"agree": 4, "disagree": 0}, "on_each_pair's_order": {"agree": 6, "disagree": 0}, "mean_difference": 15.0, "mean_absolute_difference_as_percent_of_the_mean_size": 4.7, "mean_absolute_difference_in_changes_between_members_as_percent_of_their_mean_size": 7.7}, "CCSD(T) against ωB97M-V": {"on_each_member's_sign": {"agree": 4, "disagree": 0}, "on_each_pair's_order": {"agree": 6, "disagree": 0}, "mean_difference": 13.2, "mean_absolute_difference_as_percent_of_the_mean_size": 4.1, "mean_absolute_difference_in_changes_between_members_as_percent_of_their_mean_size": 11.3}}}, {"quantity": "the length of the bond that breaks, in Å", "methods_and_checks": ["Relaxed in PBE0-D3(BJ), in the DFT code. On 33 measured gas-phase bond lengths, PBE0-D3(BJ) is off by a mean of 0.009 Å (0.5%), and passes the marks that were set beforehand."], "members": [{"member": "GeH3Br (Z = H)", "PBE0-D3(BJ)": 2.306}, {"member": "GeMe3Br (Z = Me)", "PBE0-D3(BJ)": 2.337}, {"member": "GeCl3Br (Z = Cl)", "PBE0-D3(BJ)": 2.264}, {"member": "GeBr4 (Z = Br)", "PBE0-D3(BJ)": 2.276}]}]}